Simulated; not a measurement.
{"material": "amorphous As₂₃Sn₁₂Te₆₅", "family": "selector and phase-change alloys", "design": {"base": "Te", "second": "As", "second_percent": 23, "third": "Sn", "third_percent": 12, "fourth": null, "fourth_percent": 0}, "nominal_atomic_percent": {"As": 23.0, "Sn": 12.0, "Te": 65.0}, "method": "One cell of this glass, which learned potentials quenched from the melt and DFT then relaxed. One cell's values scatter about the glass's. The melts were cooled under a load, which was chosen to bring six trial glasses near their measured densities. So fast a quench leaves more disorder than a real glass has, and the composition may really crystallise or unmix. VASP then calculated the cells in r²SCAN+rVV10 at one k-point, without spin. A cell counts as relaxed if no force is over 0.15 eV/Å. A learned potential proposes how the ions follow a strain or a field, and directions in which it slides are pinned. That can leave one cell's modulus a fifth too high. The moduli are Voigt's averages, an upper bound. Neighbours are counted within 0.4 Å of the sum of their covalent radii but not across four-membered rings, and their means are over the atoms. The mean bond length averages each kind of bond's median. The formation energy is from the elements' crystals and molecules, whose runs had their own cutoff and k-meshes, with no correction. The electrons' responses are plain r²SCAN's. The spectrum is of independent electrons on a finer mesh, with the empty bands raised by HSE06's shift. Tauc's line is fitted where α is 100,000 to 400,000 per cm. The index is at 1550 nm, from that spectrum alone. The index leaves out the defects' absorption, below the Tauc gap or under 0.25 eV in r²SCAN. A nearly gapless cell's index can be a fifth from the others'.", "check_against_measurements": {"summary": "Against measurements on chalcogenide films and glasses, this method's mean error, and its root-mean-square error in a change, were: density 3% low and 4% (32 cases, and 1 with no value); Young's modulus 14% low and 20% (32 cases); index 7% high and 11% (18 cases); dielectric constant κ 4% high and 24% (8 cases, and 2 with no value); Tauc gap 22% low and 29% (27 cases). Over amorphous materials of all sorts, they were 1% high and 2% for 50 bond lengths, and 1% high and 13% for 53 coordination numbers. Between like materials the Tauc gap did no better than predicting no change. There were too few cases to judge dielectric constant κ. No formation energy or thermal conductivity was compared.", "properties": {"density": {"bar": "met", "least_change_taken_as_resolved": "10%"}, "Young's modulus": {"bar": "missed, with an error in a change of 20%, against a bar of 13% and 44% for predicting no change", "least_change_taken_as_resolved": "22%"}, "refractive index": {"bar": "missed, with an error in a change of 11%, against a bar of 3.5% and 22% for predicting no change", "least_change_taken_as_resolved": "13%"}, "mean bond length": {"bar": "missed, with an error in a change of 2.7% among films, against a bar of 2% and 22% for predicting no change", "least_change_taken_as_resolved": "4%"}, "mean coordination number": {"bar": "missed, with an error in a change of 13% (15% among films), against a bar of 10% and 69% for predicting no change", "least_change_taken_as_resolved": "17%"}}, "failed": {"Tauc gap, between like materials": "an error in a change of 29%, against a bar of 9% and 24% for predicting no change"}}, "atoms_in_the_cell": {"As": 22, "Sn": 12, "Te": 63}, "density_g_per_cm3": 5.799, "youngs_modulus_gpa": 26.163, "mean_coordination": 2.639, "mean_bond_length_angstrom": 2.812, "formation_energy_ev_per_atom": 0.038, "bulk_modulus_gpa": 19.746, "shear_modulus_gpa": 10.226, "failures": [], "structure_from_the_learned_potential": {"cubic_cell_side_angstrom": 14.596, "positions_angstrom": {"As": [[11.804, 2.967, 3.723], [2.337, 2.899, 12.728], [6.448, 7.85, 9.27], [4.733, 6.003, 13.273], [0.183, 1.796, 5.365], [3.901, 8.364, 13.19], [13.357, 10.229, 8.923], [10.162, 10.472, 10.469], [9.619, 9.289, 0.078], [3.416, 0.608, 3.237], [9.372, 8.574, 9.102], [4.439, 12.074, 0.958], [9.193, 5.261, 2.958], [8.148, 12.927, 5.503], [11.006, 4.076, 1.661], [9.618, 2.783, 5.995], [1.282, 12.643, 4.424], [2.941, 2.897, 0.511], [11.362, 7.116, 9.493], [3.146, 4.988, 11.631], [9.348, 3.029, 10.064], [11.328, 11.569, 8.567]], "Sn": [[12.764, 2.571, 12.07], [7.272, 10.653, 12.886], [10.264, 12.944, 1.515], [8.151, 3.862, 13.509], [7.127, 8.044, 5.235], [2.662, 9.079, 2.497], [4.267, 5.734, 6.856], [11.789, 12.802, 5.142], [0.037, 13.627, 8.23], [2.106, 14.559, 11.807], [5.401, 4.817, 2.316], [9.805, 13.975, 12.144]], "Te": [[5.148, 13.1, 13.248], [3.78, 7.576, 9.12], [7.185, 6.004, 7.412], [7.85, 13.465, 14.522], [5.523, 2.441, 0.311], [13.105, 13.123, 2.525], [12.043, 0.77, 14.182], [10.723, 4.568, 12.092], [2.092, 0.313, 0.972], [12.664, 0.674, 6.464], [3.551, 11.282, 4.385], [5.005, 9.732, 11.273], [7.819, 1.501, 11.669], [5.828, 14.078, 5.519], [6.264, 10.09, 7.119], [9.05, 8.089, 12.342], [9.916, 7.187, 4.667], [5.118, 4.074, 10.122], [9.866, 9.617, 6.71], [5.658, 9.655, 1.108], [14.064, 1.908, 2.757], [9.243, 14.077, 7.752], [3.499, 9.737, 6.935], [7.537, 3.807, 4.378], [11.488, 11.023, 13.991], [10.865, 4.447, 7.475], [1.88, 12.06, 10.054], [14.267, 13.747, 13.456], [7.809, 1.855, 7.734], [6.986, 5.897, 11.196], [8.013, 12.012, 10.416], [4.637, 0.676, 9.674], [14.59, 8.492, 4.052], [1.583, 8.193, 11.915], [11.172, 1.154, 9.865], [12.809, 6.764, 13.698], [14.46, 5.983, 2.777], [7.063, 10.742, 3.365], [12.665, 5.161, 4.903], [9.426, 14.555, 3.911], [12.883, 12.682, 10.482], [7.718, 6.31, 1.073], [4.822, 2.968, 6.004], [4.095, 12.782, 8.559], [3.102, 5.973, 0.845], [9.847, 10.489, 3.011], [4.534, 7.068, 4.305], [9.391, 2.158, 0.96], [11.348, 7.548, 1.255], [12.733, 7.924, 7.33], [5.971, 0.534, 2.785], [1.334, 4.968, 6.723], [1.944, 11.309, 0.535], [3.018, 3.214, 3.857], [0.373, 1.567, 9.928], [2.666, 2.366, 8.449], [12.776, 8.755, 11.054], [0.195, 4.119, 13.58], [0.3, 6.574, 8.678], [14.481, 11.253, 6.145], [12.948, 10.259, 1.998], [2.054, 14.551, 6.138], [0.287, 8.733, 14.275]]}}, "structure_relaxed_by_dft": {"cubic_cell_side_angstrom": 14.708, "positions_angstrom": {"As": [[11.915, 3.058, 3.725], [2.423, 2.91, 12.735], [6.534, 7.866, 9.283], [4.774, 6.011, 13.383], [0.196, 1.916, 5.426], [3.995, 8.436, 13.315], [13.509, 10.158, 8.938], [10.274, 10.645, 10.55], [9.645, 9.373, 14.463], [3.421, 0.637, 3.344], [9.411, 8.756, 9.222], [4.288, 12.123, 0.889], [9.257, 5.357, 2.969], [8.321, 12.992, 5.491], [11.051, 4.133, 1.632], [9.873, 2.927, 6.15], [1.229, 12.762, 4.424], [3.009, 2.835, 0.432], [11.303, 7.295, 9.905], [3.252, 5.004, 11.641], [9.457, 3.008, 10.102], [11.521, 11.607, 8.608]], "Sn": [[12.856, 2.491, 12.129], [7.352, 11.083, 13.225], [10.266, 13.0, 1.574], [8.138, 3.771, 13.551], [7.159, 8.004, 5.168], [2.497, 9.198, 2.602], [4.203, 5.878, 6.947], [11.817, 12.943, 5.158], [14.677, 13.84, 8.234], [2.192, 14.665, 11.771], [5.506, 4.729, 2.363], [9.879, 14.121, 12.362]], "Te": [[5.06, 13.105, 13.286], [3.869, 7.75, 9.244], [7.152, 6.025, 7.404], [7.96, 13.69, 0.048], [5.575, 2.374, 0.377], [13.143, 13.152, 2.551], [12.27, 0.865, 14.394], [10.776, 4.413, 12.116], [2.04, 0.222, 1.097], [12.703, 0.764, 6.445], [3.523, 11.43, 4.402], [5.223, 9.748, 11.445], [7.854, 1.417, 11.751], [5.983, 14.083, 5.658], [6.45, 10.146, 7.05], [9.416, 7.866, 12.319], [10.025, 7.258, 4.753], [5.275, 4.035, 10.238], [10.111, 9.632, 6.797], [5.555, 9.723, 1.053], [14.216, 1.993, 2.817], [9.381, 14.12, 7.725], [3.686, 9.818, 6.927], [7.737, 3.797, 4.458], [11.515, 11.234, 14.034], [10.952, 4.553, 7.815], [1.794, 12.224, 9.921], [14.499, 13.96, 13.614], [7.969, 1.799, 7.679], [7.096, 5.964, 11.209], [8.153, 12.218, 10.617], [4.631, 0.682, 9.721], [14.522, 8.743, 4.163], [1.685, 8.411, 12.021], [11.264, 1.05, 10.006], [12.921, 6.716, 13.729], [14.665, 6.168, 2.969], [6.983, 10.657, 3.33], [12.765, 5.289, 4.897], [9.524, 0.02, 3.897], [13.005, 12.917, 10.476], [7.708, 6.318, 1.087], [4.75, 3.107, 6.103], [4.116, 12.907, 8.551], [3.17, 5.811, 0.799], [9.768, 10.496, 2.893], [4.509, 7.094, 4.319], [9.453, 2.19, 0.966], [11.405, 7.639, 1.09], [12.764, 7.862, 7.616], [6.007, 0.557, 3.028], [1.278, 5.041, 6.94], [1.828, 11.285, 0.486], [2.977, 3.251, 3.938], [0.374, 1.554, 9.977], [2.701, 2.445, 8.462], [12.965, 8.927, 11.234], [0.224, 4.11, 13.454], [0.173, 6.428, 9.019], [14.477, 11.457, 6.16], [12.872, 10.314, 1.897], [2.036, 0.007, 6.131], [0.317, 8.594, 14.411]]}}, "run_times": ["melt and quench on a learned NEP in LAMMPS, and an anneal on PET-MAD-S 1.6, 6 runs (97 to 103 atoms): 1,506 to 1,629 s each on 4 vCPUs (AMD EPYC).", "r²SCAN+rVV10 relaxation in VASP, 6 runs (97 to 103 atoms): 502 to 2,234 s each on 16 vCPUs (AMD EPYC, Intel Xeon).", "a step, with no result, 4 runs: 107 to 157 s each on 16 vCPUs (AMD EPYC).", "r²SCAN+rVV10 elastic constants in VASP, 6 runs (97 to 103 atoms): 907 to 2,640 s each on 16 vCPUs (AMD EPYC, Intel Xeon).", "HSE06 levels in VASP, 4 runs (97 to 103 atoms): 201 to 282 s each on 16 vCPUs (AMD EPYC, Intel Xeon).", "r²SCAN optical spectrum in VASP, 4 runs (97 to 103 atoms): 488 to 1,106 s each on 16 vCPUs (AMD EPYC, Intel Xeon)."]}